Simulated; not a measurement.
{"formula": "CaLa3Ru", "space_group": "P1", "property": "electric field gradients and quadrupole couplings", "method": {"name": "r²SCAN", "program": "dft", "known_error": "In our tests on 74 crystals, 83 quadrupole couplings of various elements lay typically 10% from the measured ones, and within 25% four times in five, though small ones can be far off."}, "notes": ["The gradients are for atoms at rest. Vzz is the tensor's principal value of largest size. A coupling is the size of eQVzz/h, for the isotope's tabulated quadrupole moment Q (Stone, IAEA, INDC(NDS)-0833, 2021). A site's number counts its element's sites in the structure's order."], "caution": "Some of these results are doubtful; see the notes after them.", "values": {"sites": {"Ca1": {"Vzz_1e21_V_per_m2": -2.07, "asymmetry": 0.44, "isotope": "43Ca", "quadrupole_coupling_size_MHz": 2.04, "highest_NQR_line_MHz": 0.429}, "Ca2": {"Vzz_1e21_V_per_m2": 0.77, "asymmetry": 0.98, "isotope": "43Ca", "quadrupole_coupling_size_MHz": 0.761, "highest_NQR_line_MHz": 0.146}, "La1": {"Vzz_1e21_V_per_m2": 4.4, "asymmetry": 0.48, "Vzz_axis": "at 14° to its shortest bond (to Ru)", "isotope": "139La", "quadrupole_coupling_size_MHz": 21.9, "highest_NQR_line_MHz": 4.58}, "La2": {"Vzz_1e21_V_per_m2": 8.03, "asymmetry": 0.72, "Vzz_axis": "towards a neighbouring Ru", "isotope": "139La", "quadrupole_coupling_size_MHz": 40.0, "highest_NQR_line_MHz": 8.1}, "La3": {"Vzz_1e21_V_per_m2": -1.94, "asymmetry": 0.63, "Vzz_axis": "at 71° to its shortest bond (to Ru)", "isotope": "139La", "quadrupole_coupling_size_MHz": 9.67, "highest_NQR_line_MHz": 1.99}, "La4": {"Vzz_1e21_V_per_m2": 7.15, "asymmetry": 0.28, "Vzz_axis": "at 22° to its shortest bond (to Ru)", "isotope": "139La", "quadrupole_coupling_size_MHz": 35.6, "highest_NQR_line_MHz": 7.57}, "La5": {"Vzz_1e21_V_per_m2": 8.04, "asymmetry": 0.24, "Vzz_axis": "at 45° to its shortest bond (to Ru)", "isotope": "139La", "quadrupole_coupling_size_MHz": 40.1, "highest_NQR_line_MHz": 8.53}, "La6": {"Vzz_1e21_V_per_m2": 3.64, "asymmetry": 0.62, "Vzz_axis": "at 76° to its shortest bond (to Ru)", "isotope": "139La", "quadrupole_coupling_size_MHz": 18.1, "highest_NQR_line_MHz": 3.73}, "Ru1": {"Vzz_1e21_V_per_m2": -7.89, "asymmetry": 0.42, "isotope": "101Ru", "quadrupole_coupling_size_MHz": 87.8, "highest_NQR_line_MHz": 25.5}, "Ru2": {"Vzz_1e21_V_per_m2": -6.83, "asymmetry": 0.62, "isotope": "101Ru", "quadrupole_coupling_size_MHz": 76.0, "highest_NQR_line_MHz": 21.4}}}, "structure": {"cell": {"a": 6.88, "b": 7.601, "c": 7.92, "alpha": 74.6, "beta": 88.51, "gamma": 63.91}, "sites": [["Ca", "1a", 0, 0, 0], ["Ca", "1a", 0.0713, 0.5075, 0.8775], ["La", "1a", 0.0728, 0.5057, 0.3789], ["La", "1a", 0.4917, 0.0106, 0.737], ["La", "1a", 0.4963, 0.9989, 0.2442], ["La", "1a", 0.5615, 0.5135, 0.1155], ["La", "1a", 0.5708, 0.5022, 0.6383], ["La", "1a", 0.9881, 0.0062, 0.4961], ["Ru", "1a", 0.3023, 0.7362, 0.3255], ["Ru", "1a", 0.529, 0.2601, 0.444]], "relaxed_in": "r²SCAN", "starting_structure": "a calculated one from the Alexandria database"}, "ground_state": {"method": "r²SCAN", "program": "dft", "energy_above_hull_meV_per_atom": 40, "magnetic_order": "none"}, "notes_on_the_results": {"notes": ["At Ca1, Ca2, Ru1 and Ru2, a coarser mesh of k-points may change the gradient by up to a quarter, or by 0.04 × 10²¹ V/m² where it is small.", "Where the asymmetry is near 1, Vzz's sign and axis say little."]}, "run_times": {"this_property": ["r²SCAN single point with electric field gradients, 2 runs (10 atoms): 67 s (576 k-points) and 3.9 min (1,188 k-points) on 16 vCPUs (Intel Xeon)."]}}